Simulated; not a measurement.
{"formula": "CsCuPSe3", "space_group": "P2_1/c", "property": "Bader charges", "method": {"name": "r²SCAN+rVV10, with Bader's analysis of the density", "program": "our DFT code", "known_error": "In our tests on over 100 crystals, our DFT code's and VASP's mean charges of an element differed by 0.01 e in the median, and by about 0.3 e at most, in perchlorates, where our DFT code's match a calculation with all the electrons."}, "notes": ["A Bader charge is not an oxidation state: in a salt it's usually smaller, and in an alloy it also counts how the atoms share the space.", "Our own script averages the atoms' charges, and gives any maximum of the density on a bond between two like atoms of a non-metal or metalloid to those atoms.", "The remaining notes are on the crystal's structure and ground state.", "r²SCAN+rVV10 puts Cu's and Ag's filled d levels too high, so such a compound's gap is typically 0.6 to 1.1 eV too narrow, and can close."], "structure": {"cell": {"a": 9.89, "b": 13.044, "c": 10.588, "beta": 102.39}, "sites": [["Cs", "4e", 0.1152, 0.1782, 0.1208], ["Cs", "4e", 0.3679, 0.6558, 0.8413], ["Cu", "4e", 0.0447, 0.0496, 0.4052], ["Cu", "4e", 0.4759, 0.5982, 0.4647], ["P", "4e", 0.2173, 0.0381, 0.8335], ["P", "4e", 0.2855, 0.5416, 0.1661], ["Se", "4e", 0.0012, 0.0807, 0.7561], ["Se", "4e", 0.1387, 0.6687, 0.1118], ["Se", "4e", 0.2457, 0.5761, 0.4891], ["Se", "4e", 0.2762, 0.076, 0.5151], ["Se", "4e", 0.348, 0.1757, 0.8783], ["Se", "4e", 0.498, 0.5921, 0.2451]], "relaxed_in": "r²SCAN+rVV10", "starting_structure": "a calculated one from the Materials Project"}, "values": {"mean_charges_e": {"Cs": 0.81, "Cu": 0.34, "P": 0.43, "Se": -0.53}, "mean_basin_volumes_Å3": {"Cs": 37.1, "Cu": 15.7, "P": 14.6, "Se": 33.1}}, "ground_state": {"method": "r²SCAN+rVV10", "program": "our DFT code", "energy_above_hull_meV_per_atom": 0, "magnetic_order": "none"}, "run_times": {"this_property": ["Our DFT code, r²SCAN+rVV10 single point with Bader charges (48 atoms, 36 k-points): 92 s on 16 vCPUs (Intel Xeon)."]}}